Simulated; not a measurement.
{"formula": "LaSiBO5", "space_group": "P3_1", "property": "phonon spectrum", "method": {"name": "harmonic phonons by finite displacements in r²SCAN", "program": "The DFT code for the forces and phonopy 4.13 for the interpolation, with our own scripts for the force constants and sums", "known_error": "In our tests of r²SCAN on insulators without moments, the highest optical frequency at Γ, without any longitudinal shift, was typically 1.3% from the measured one (91 crystals) and the entropy at 298 K 1.2% (62), with nine in ten within about 6 and 4%, but one soft polar mode was 30% too low."}, "notes": ["The force constants are from frozen waves at 4 distinct wavevectors, on a superlattice that is at least 13 Å across.", "The LO–TO splitting is from Born charges and ε∞ found by perturbation theory with r²SCAN.", "The optical frequencies at Γ are without the shift of the longitudinal modes.", "The sums over the modes are given whether or not the crystal survives to each temperature, and leave out anharmonicity and thermal expansion.", "An instability between the calculated wavevectors could be missed, as could a weak one to a uniform strain.", "The Debye temperature is that of a Debye spectrum with the same mean frequency, and can lie far from the usual one, which rests on the sound waves.", "The dispersion's lines are in the reciprocal axes of the conventional cell, and run from Γ up to the wave that doubles the primitive cell. A point with * is interpolated, which is least sure for the lowest branches, and can make a real mode imaginary. At ζ = 0 the longitudinal modes have their shift for that direction.", "The remaining notes are on the crystal's structure and ground state.", "The gap in r²SCAN is typically 20 to 30% too narrow, by our tests."], "caution": "The crystal's structure or ground state is in some doubt; see the notes after the results.", "values": {"has_imaginary_modes": false, "highest_frequency_cm-1": 1156, "optical_frequencies_at_gamma_cm-1": [77, 98, 98, 112, 112, 121, 142, 145, 145, 152, 177, 178, 178, 199, 201, 201, 248, 248, 249, 277, 277, 300, 310, 310, 337, 364, 364, 364, 399, 401, 401, 442, 442, 466, 480, 480, 484, 528, 528, 528, 559, 559, 606, 642, 642, 668, 736, 736, 820, 820, 826, 857, 868, 868, 902, 919, 919, 954, 974, 974, 982, 1008, 1018, 1018, 1027, 1028, 1028, 1142, 1142], "highest_longitudinal_frequency_at_gamma_cm-1": 1145, "frequencies_at_zone_boundary_cm-1": {"A": [68, 78, 78, 92, 120, 122, 122, 136, 136, 147, 161, 161, 173, 173, 181, 195, 204, 204, 224, 257, 257, 276, 282, 282, 294, 294, 339, 346, 346, 368, 379, 379, 399, 406, 406, 406, 456, 463, 463, 516, 516, 550, 550, 558, 593, 622, 622, 646, 659, 659, 787, 823, 832, 832, 856, 856, 881, 911, 911, 914, 959, 959, 995, 995, 996, 1006, 1037, 1037, 1062, 1097, 1152, 1152], "L": [74, 85, 102, 106, 113, 117, 132, 139, 142, 144, 153, 163, 173, 183, 186, 195, 208, 216, 232, 241, 250, 267, 282, 290, 298, 318, 324, 338, 353, 358, 379, 387, 393, 397, 409, 414, 450, 469, 471, 522, 529, 535, 546, 553, 588, 615, 618, 641, 654, 656, 790, 824, 826, 832, 864, 870, 900, 905, 911, 916, 948, 959, 989, 994, 1006, 1020, 1029, 1036, 1065, 1118, 1121, 1140], "M": [76, 78, 88, 91, 97, 106, 117, 130, 139, 145, 152, 154, 166, 170, 175, 188, 196, 210, 226, 234, 240, 256, 259, 268, 294, 303, 326, 340, 350, 358, 368, 383, 405, 425, 445, 452, 469, 483, 495, 504, 513, 517, 532, 561, 562, 600, 640, 644, 668, 737, 743, 818, 820, 827, 856, 880, 895, 902, 921, 926, 969, 973, 982, 989, 1007, 1011, 1023, 1040, 1046, 1091, 1136, 1141]}, "dispersion_cm-1": {"(ζ, 0, 0)": {"ζ = 0": [0, 0, 0, 77, 98, 98, 112, 112, 121, 142, 145, 146, 151, 177, 178, 196, 199, 201, 239, 248, 249, 255, 277, 277, 300, 310, 313, 337, 364, 364, 368, 399, 401, 403, 442, 458, 466, 480, 484, 490, 528, 528, 529, 559, 561, 606, 642, 645, 668, 736, 745, 820, 823, 826, 857, 868, 901, 902, 919, 954, 966, 974, 975, 982, 1008, 1018, 1021, 1027, 1028, 1101, 1142, 1145], "ζ = 1/4*": [50, 53, 73, 92, 98, 99, 116, 122, 130, 141, 147, 152, 160, 171, 180, 192, 201, 209, 221, 242, 249, 253, 268, 273, 297, 305, 317, 338, 356, 362, 369, 389, 402, 416, 447, 453, 466, 480, 492, 498, 520, 523, 531, 559, 563, 603, 641, 645, 668, 736, 744, 820, 821, 826, 856, 874, 897, 902, 919, 942, 966, 975, 978, 986, 1006, 1013, 1022, 1034, 1039, 1096, 1139, 1143], "ζ = 1/2": [76, 78, 88, 91, 97, 106, 117, 130, 139, 145, 152, 154, 166, 170, 175, 188, 196, 210, 226, 234, 240, 256, 259, 268, 294, 303, 326, 340, 350, 358, 368, 383, 405, 425, 445, 452, 469, 483, 495, 504, 513, 517, 532, 561, 562, 600, 640, 644, 668, 737, 743, 818, 820, 827, 856, 880, 895, 902, 921, 926, 969, 973, 982, 989, 1007, 1011, 1023, 1040, 1046, 1091, 1136, 1141]}, "(ζ, ζ, 0)": {"ζ = 0": [0, 0, 0, 77, 98, 98, 112, 112, 121, 142, 145, 146, 151, 177, 178, 196, 199, 201, 239, 248, 249, 255, 277, 277, 300, 310, 313, 337, 364, 364, 368, 399, 401, 403, 442, 458, 466, 480, 484, 490, 528, 528, 529, 559, 561, 606, 642, 645, 668, 736, 745, 820, 823, 826, 857, 868, 901, 902, 919, 954, 966, 974, 975, 982, 1008, 1018, 1021, 1027, 1028, 1101, 1142, 1145], "ζ = 1/3*": [77, 79, 85, 97, 101, 102, 104, 130, 133, 141, 153, 162, 164, 168, 177, 190, 199, 202, 225, 243, 243, 247, 257, 259, 300, 318, 322, 339, 353, 357, 370, 393, 394, 432, 447, 450, 473, 475, 492, 508, 513, 515, 530, 560, 564, 598, 640, 644, 668, 736, 743, 819, 824, 824, 857, 883, 888, 903, 920, 922, 972, 973, 982, 995, 1006, 1008, 1018, 1042, 1070, 1072, 1136, 1139], "ζ = 1/2": [76, 78, 88, 91, 97, 106, 117, 130, 139, 145, 152, 154, 166, 170, 175, 188, 196, 210, 226, 234, 240, 256, 259, 268, 294, 303, 326, 340, 350, 358, 368, 383, 405, 425, 445, 452, 469, 483, 495, 504, 513, 517, 532, 561, 562, 600, 640, 644, 668, 737, 743, 818, 820, 827, 856, 880, 895, 902, 921, 926, 969, 973, 982, 989, 1007, 1011, 1023, 1040, 1046, 1091, 1136, 1141]}, "(0, 0, ζ)": {"ζ = 0": [0, 0, 0, 79, 98, 98, 112, 112, 124, 143, 145, 145, 152, 178, 178, 199, 201, 201, 247, 248, 248, 250, 277, 277, 300, 310, 310, 339, 364, 364, 372, 400, 401, 401, 442, 442, 467, 480, 480, 490, 528, 528, 551, 559, 559, 609, 642, 642, 669, 736, 736, 820, 820, 845, 858, 868, 868, 902, 919, 919, 956, 974, 974, 996, 1018, 1018, 1025, 1028, 1028, 1133, 1142, 1142], "ζ = 1/4*": [44, 46, 80, 97, 97, 112, 114, 124, 128, 142, 147, 153, 178, 180, 189, 195, 202, 206, 228, 234, 260, 261, 269, 277, 300, 306, 328, 333, 360, 367, 370, 396, 396, 397, 421, 448, 463, 464, 476, 502, 514, 537, 551, 559, 583, 604, 642, 644, 665, 682, 775, 821, 824, 842, 855, 861, 876, 906, 917, 917, 959, 962, 986, 989, 1012, 1013, 1030, 1033, 1043, 1118, 1140, 1155], "ζ = 1/2": [68, 78, 78, 92, 120, 122, 122, 136, 136, 147, 161, 161, 173, 173, 181, 195, 204, 204, 224, 257, 257, 276, 282, 282, 294, 294, 339, 346, 346, 368, 379, 379, 399, 406, 406, 406, 456, 463, 463, 516, 516, 550, 550, 558, 593, 622, 622, 646, 659, 659, 787, 823, 832, 832, 856, 856, 881, 911, 911, 914, 959, 959, 995, 995, 996, 1006, 1037, 1037, 1062, 1097, 1152, 1152]}}, "density_of_states": {"bin_width_cm-1": 100, "percent_of_modes": [5, 17, 12, 11, 9, 9, 6, 2, 8, 10, 8, 3]}, "mean_frequency_cm-1": 519, "mean_frequency_by_element_cm-1": {"La": 132, "Si": 594, "B": 838, "O": 518}, "debye_temperature_of_the_mean_frequency_K": 996, "widest_gap_cm-1": 27, "branch_groups": [{"branches": 48, "range_cm-1": [0, 646], "kinetic_energy_percent": {"O": 66, "La": 19, "Si": 11}}, {"branches": 3, "range_cm-1": [654, 791], "kinetic_energy_percent": {"O": 70, "B": 25}}, {"branches": 3, "range_cm-1": [818, 845], "kinetic_energy_percent": {"O": 58, "Si": 23, "B": 19}}, {"branches": 18, "range_cm-1": [855, 1156], "kinetic_energy_percent": {"O": 53, "B": 32, "Si": 15}}], "zero_point_energy_meV_per_atom": 96.6, "vibrational_free_energy_meV_per_atom": {"50 K": 96, "100 K": 95, "200 K": 88, "298 K": 76, "600 K": 7, "1000 K": -134}, "vibrational_entropy_J_per_K_mol_atoms": {"50 K": 0.9, "100 K": 3.6, "200 K": 9.6, "298 K": 15.0, "600 K": 28.0, "1000 K": 39.5}, "isochoric_heat_capacity_J_per_K_mol_atoms": {"50 K": 2.2, "100 K": 6.0, "200 K": 11.6, "298 K": 15.4, "600 K": 21.3, "1000 K": 23.4}, "isochoric_specific_heat_at_298_K_J_per_g_K": 0.479, "mean_on_site_force_constant_N_per_m": {"La": 183, "Si": 746, "B": 493, "O": 336}, "rms_displacement_along_one_axis_at_298_K_Å": {"La": 0.069, "Si": 0.061, "B": 0.068, "O": 0.085}, "rms_displacement_along_one_axis_at_0_K_Å": {"La": 0.033, "Si": 0.04, "B": 0.05, "O": 0.056}, "rms_displacement_by_axis_at_298_K_Å": {"La": {"c": 0.071, "perpendicular to c": 0.068}, "Si": {"c": 0.059, "perpendicular to c": 0.063}, "B": {"c": 0.065, "perpendicular to c": 0.07}, "O": {"c": 0.079, "perpendicular to c": 0.087}}}, "structure": {"cell": {"a": 6.89, "c": 6.738}, "sites": [["La", "3a", -0.0008, 0.4093, 0], ["Si", "3a", -0.002, 0.4135, 0.5016], ["B", "3a", 0.1011, 0.1133, 0.3123], ["O", "3a", -0.0513, 0.9476, 0.4518], ["O", "3a", 0.1348, 0.6068, 0.6611], ["O", "3a", 0.1532, 0.3465, 0.361], ["O", "3a", 0.3324, 0.1414, 0.3137], ["O", "3a", 0.5458, 0.3987, 0.6716]], "relaxed_in": "r²SCAN", "starting_structure": "a measured one from the Crystallography Open Database"}, "ground_state": {"method": "r²SCAN", "program": "dft", "energy_above_hull_meV_per_atom": 0, "magnetic_order": "none"}, "notes_on_the_results": {"notes": ["The zone's boundary is listed only where a wave doubles the cell. The softest mode there has 66% of its kinetic energy on La and 25% on O, and moves the atoms mostly perpendicular to c.", "The remaining notes are on the crystal's structure and ground state.", "The crystal's relaxation moved far from the starting structure."]}, "run_times": {"this_property": ["r²SCAN single point (24 atoms, 48 k-points): 12 s on 4 vCPUs (AMD EPYC).", "r²SCAN single point, 216 runs: from 8 s (24 atoms, 48 k-points) to 30 s (48 atoms, 24 k-points) on 16 vCPUs, summing to 68 min.", "r²SCAN DFPT permittivity and Born charges with their ground state (24 atoms, 4×4×4 k-mesh, further k-points of its own for the field's response): 15 s on 16 vCPUs (AMD EPYC).", "phonopy, phonon spectrum and thermal properties from given force constants (24 atoms): 11 s on 4 vCPUs (AMD EPYC).", "phonopy, phonon density of states from given force constants (24 atoms): 6 s on 4 vCPUs (AMD EPYC).", "phonopy, phonon dispersion from given force constants (24 atoms): 2 s on 4 vCPUs (AMD EPYC).", "Together these used 18 vCPU-hours."]}}